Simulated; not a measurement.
{"formula": "Nb5S8", "space_group": "P312", "property": "magnetic ground state among collinear orders", "method": {"name": "r²SCAN+rVV10", "program": "our DFT code", "known_error": "On metals with no moment on V to Ni or in an f shell in our tests, it told rightly whether a magnet has a net moment or is an antiferromagnet in 4 of 7, gave moments to 7 of 18 that have no magnetic order, and made weak magnets' moments several times too large. Its competing phases and elements may have used any of our builds. Put on one zero, their energies agreed within 0.13 meV per atom in nine of ten, but about one magnetic run in fifty ended in another state."}, "notes": ["The moments are spins alone, and a site's is that within a sphere whose radius is about 0.4 of its atom's shortest bond.", "A label such as Nb1 counts that element's sites, in the structure's order.", "The polarisation is averaged over about 0.1 eV.", "r²SCAN+rVV10 can give a metal moments that are too large, or that the real one lacks, and can choose the wrong order."], "caution": "Some of these results are doubtful; see the notes after them.", "structure": {"cell": {"a": 5.78, "c": 24.923}, "sites": [["Nb", "1a", 0, 0, 0], ["Nb", "2g", 0, 0, 0.1278], ["Nb", "2g", 0, 0, 0.3805], ["Nb", "2h", "1/3", "2/3", 0.1261], ["Nb", "2h", "1/3", "2/3", 0.2544], ["Nb", "2h", "1/3", "2/3", 0.3815], ["Nb", "2i", "2/3", "1/3", 0.1269], ["Nb", "2i", "2/3", "1/3", 0.3805], ["S", "6l", 0.0001, 0.3333, 0.6829], ["S", "6l", 0.3334, 0.0014, 0.5574], ["S", "6l", 0.3349, 0.0011, 0.0639], ["S", "6l", 0.3349, 0.0021, 0.1901]], "relaxed_in": "r²SCAN+rVV10", "starting_structure": "a calculated one from the Materials Project"}, "values": {"magnetic_order": "ferrimagnetic", "kind_of_order_is_decided_in_this_method": false, "net_moment_μB_per_formula_unit": 0.38, "magnetisation_T": 0.018, "site_moments_μB": {"Nb1": -1.07, "Nb2": 0.05, "Nb4": -0.05, "Nb5": 0.98, "Nb6": -0.03}, "spin_polarisation_at_fermi_level_percent": 27, "list_of_orders": [{"order": "spins opposed in none of the Nb1–Nb1 pairs at 5.78 Å, all of the Nb1–Nb5 pairs at 7.17 Å and all of the Nb5–Nb5 pairs at 12.23 Å", "energy_meV_per_magnetic_atom": -9.4}, {"order": "the ground state's order (spins opposed in none of the Nb1–Nb1 pairs at 5.78 Å, all of the Nb1–Nb5 pairs at 7.17 Å and none of the Nb5–Nb5 pairs at 12.23 Å)", "energy_meV_per_magnetic_atom": -7.9}, {"order": "spins opposed in none of the Nb1–Nb1 pairs at 5.78 Å, half of the Nb1–Nb5 pairs at 7.17 Å and all of the Nb5–Nb5 pairs at 12.23 Å", "energy_meV_per_magnetic_atom": -4.2}, {"order": "parallel spins", "energy_meV_per_magnetic_atom": 0}]}, "ground_state": {"method": "r²SCAN+rVV10", "program": "our DFT code", "energy_above_hull_meV_per_atom": 12}, "notes_on_the_results": {"notes": ["By their coarse meshes of k-points, the list's energies can be several meV off.", "An estimate puts this formula's other structure higher. It rests on a stored DFT result in ABINIT's r²SCAN, shifted by a fit to the scale of our DFT code's r²SCAN+rVV10. Only the shift depends on a structure that a learned potential relaxed.", "The magnetic order is undecided, since the lowest states are too close to rank with confidence. One of them has opposed spins and no net moment, and the values are for another. Spins are parallel out to 5.78 Å, and opposed in all of the Nb1–Nb5 pairs at 7.16 Å and in all at 9.21 Å.", "This is the lowest state found from 12 collinear starts. The list's distances and energies, per magnetic atom, are from rougher runs with fewer k-points, on the structure relaxed from parallel spins. With the two compared states relaxed and with the full k-points, this state lies 6.3 meV per magnetic atom below parallel spins. The order that is lowest in the list ends 0.5 meV per magnetic atom above this one. The list leaves out further states, from −2.0 up. The atoms that count as magnetic here are 1/5 of the Nb."]}}